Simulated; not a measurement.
{"formula": "Li2SnGeBr6", "space_group": "R3", "property": "effective masses", "method": {"name": "r²SCAN+rVV10 without spin–orbit coupling or phonons, as the bare bands' conductivity masses, averaged over each edge's carriers at 300 K", "program": "The DFT code and BoltzTraP2 26.3.1", "known_error": "In our tests against HSE06 with spin–orbit coupling, r²SCAN's mean masses were 8% off for the electrons of 12 semiconductors and 13% off for the holes of nine, which were mostly too light."}, "notes": ["A carrier's mass is the harmonic mean over directions.", "The distance to the next band is the least at one k-point, among the states within 0.1 eV of the edge.", "Spin–orbit coupling on its heavy atoms can change the masses markedly.", "Coordinates of k are in the reciprocal axes of the conventional cell.", "The remaining notes are on the crystal's structure and ground state.", "The gap of a halide in r²SCAN+rVV10 is typically 25 to 35% too narrow, by our tests."], "structure": {"cell": {"a": 7.148, "c": 19.226}, "sites": [["Li", "3a", 0, 0, 0], ["Li", "3a", 0, 0, 0.4879], ["Sn", "3a", 0, 0, 0.1811], ["Ge", "3a", 0, 0, 0.669], ["Br", "9b", 0.0108, 0.3885, 0.7563], ["Br", "9b", 0.0116, 0.599, 0.2569]], "relaxed_in": "r²SCAN+rVV10", "starting_structure": "a calculated one from the Alexandria database"}, "values": {"electron_mass_mₑ": 1.1, "electron_masses_by_direction_mₑ": {"in the ab plane": 1.2, "along c": 0.98}, "electron_density_of_states_mass_mₑ": 4.6, "effective_density_of_conduction_states_at_300_K_per_cm3": 2.5e+20, "conduction_bottom_at": "near k = (0.32, −0.3, 0.49)", "distance_to_the_next_conduction_band_eV": 0.0, "hole_mass_mₑ": 1.3, "hole_masses_by_direction_mₑ": {"in the ab plane": 1.1, "along c": 1.8}, "hole_density_of_states_mass_mₑ": 1.3, "effective_density_of_valence_states_at_300_K_per_cm3": 3.5e+19, "valence_top_at": "Γ", "distance_to_the_next_valence_band_eV": 0.39}, "ground_state": {"method": "r²SCAN+rVV10", "program": "dft", "energy_above_hull_meV_per_atom": 24, "magnetic_order": "none"}, "run_times": {"this_property": ["r²SCAN+rVV10 single point with band energies, 3 runs (10 atoms, 50 k-points): from 9 s (bands at 3 k-points) to 27 s (bands at 40 k-points) on 4 vCPUs (Intel Xeon), summing to 45 s.", "r²SCAN+rVV10 single point with band energies, 4 runs (10 atoms, 50 k-points): from 20 s (bands at 277 k-points) to 35 s (bands at 320 k-points) on 16 vCPUs (Intel Xeon), summing to 1.7 min.", "BoltzTraP2, band interpolation and Boltzmann transport (10 atoms, 4 bands, 541 irreducible k-points): 20 s on 4 vCPUs (AMD EPYC).", "Together these used 31 vCPU-minutes."]}}